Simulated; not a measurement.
{"formula": "AgNbS3", "space_group": "P-1", "property": "band gap", "method": {"name": "HSE06, without phonons or spin–orbit coupling, but for the values that name the coupling", "program": "dft", "known_error": "In our tests on nine compounds of Cu with an early transition metal, HSE06 was usually too wide, by 0.3 eV on average, and in two such oxides of Ag it was within 0.25."}, "notes": ["HSE06's band edges were sought on its k-mesh, at points where the ground state's bands lie at or near their edges, and where its own levels pointed to a narrower gap. So a place that symmetry doesn't fix is usually taken from those bands, and is only rough.", "Coordinates of k are in the reciprocal axes of the conventional cell."], "structure": {"cell": {"a": 3.3, "b": 7.033, "c": 8.332, "alpha": 89, "beta": 90, "gamma": 79.52}, "sites": [["Ag", "2i", -0.0307, 0.4498, 0.1946], ["Nb", "2i", 0.208, 0.105, 0.7836], ["S", "2i", 0.1996, 0.121, 0.3276], ["S", "2i", 0.3196, 0.8167, 0.995], ["S", "2i", 0.3742, 0.6738, 0.3459]], "relaxed_in": "r²SCAN+rVV10", "starting_structure": "a calculated one from the Alexandria database"}, "values": {"band_gap_eV": 0.58, "gap_type": "indirect", "valence_top_at": "zone-boundary point k = (0, 0.5, 0)", "conduction_bottom_at": "near k = (0, −0.36, 0.35)", "least_direct_gap_eV": 0.73, "least_direct_gap_at": "near k = (0, −0.36, 0.31)", "band_gap_with_spin_orbit_eV": 0.57}, "ground_state": {"method": "r²SCAN+rVV10", "program": "dft", "energy_above_hull_meV_per_atom": 63, "band_gap_eV": 0.22, "magnetic_order": "none"}, "notes_on_the_results": {"notes": ["At their nearest, the two edges' k-points lie 0.29 Å⁻¹ apart.", "The gap with spin–orbit coupling is HSE06's, less the 0.01 eV that the coupling takes from the gap in r²SCAN on this structure.", "The remaining notes are on the crystal's structure and ground state.", "The crystal lies 63 meV per atom above another structure of this formula, one built by analogy with a form of AgTaS₃, in space group Cmcm."]}, "run_times": {"this_property": ["HSE06 single point with band energies, 3 runs (10 atoms, 96 k-points): from 24 s (bands at 10 k-points) to 30 s (bands at 15 k-points) on 16 vCPUs (AMD EPYC), summing to 82 s.", "HSE06 single point (10 atoms, 96 k-points): 25 s on 16 vCPUs (AMD EPYC).", "r²SCAN single point (10 atoms, 56 k-points): 10 s on 4 vCPUs (AMD EPYC).", "r²SCAN single point (10 atoms, 216 k-points): 7 s on 16 vCPUs (AMD EPYC).", "r²SCAN single point with band energies, 2 runs (10 atoms, 128 k-points): 10 s (bands at 32 k-points) and 11 s (bands at 345 k-points) on 16 vCPUs (AMD EPYC).", "r²SCAN single point with band energies (10 atoms, 128 k-points, bands at 15 k-points): 50 s on 4 vCPUs (Intel Xeon).", "r²SCAN+SOC single point with band energies (10 atoms, 84 k-points, with a search for the band edges over many further k-points): 13 s on 16 vCPUs (AMD EPYC).", "Together these used 43 vCPU-minutes.", "Of these, the runs added for a study of the band edges with spin–orbit coupling (methods run: r²SCAN, r²SCAN+SOC) used 15 vCPU-minutes.", "A calculation may also rest on runs that weren't added for it."]}}